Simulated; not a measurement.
{"formula": "PbCrO4", "space_group": "P2_1/c", "property": "the gap in a hybrid made for molecules, with unscreened exchange at long range", "method": {"name": "a long-range corrected hybrid, starting from the crystal as relaxed in r²SCAN", "program": "dft", "settings": {"hybrid": "CAM-B3LYP"}, "run_in": "CAM-B3LYP", "as_run": ["The DFT code calculated the crystal as relaxed in r²SCAN, with no atom moved, in CAM-B3LYP, which has 19% exact exchange at short range and 65% at long range, with parameters fitted to molecules."], "in_general": "CAM-B3LYP (Yanai et al., 2004) and LC-ωPBE (Vydrov and Scuseria, 2006) lack a crystal's screening. Spin–orbit coupling and zero-point motion are left out. Allowing for those, in our tests CAM-B3LYP's gaps were 1 to 3 eV too wide in semiconductors and main-group oxides, and LC-ωPBE's 4 to 5, reaching 5 and 7 with partly filled d shells. CAM-B3LYP was within about 1 eV in alkali halides and alkaline-earth fluorides. The DFT code gives the levels and the moments. Our own scripts find the band edges, taking levels between the k-mesh's points from a like hybrid of shorter range.", "caveats": ["Spin–orbit coupling, which is left out, may narrow this gap. In our tests on 186 insulators with lead, pooled over methods from PBE and r²SCAN to hybrids and G₀W₀, it took 0.3 eV off the gap in the median, and up to 1.4."]}, "notes": ["The DFT code calculated the crystal as relaxed in r²SCAN, with no atom moved, in CAM-B3LYP, which has 19% exact exchange at short range and 65% at long range, with parameters fitted to molecules."], "structure": {"cell": {"a": 6.805, "b": 7.437, "c": 8.741, "beta": 127.18}, "sites": [["Pb", "4e", 0.1803, 0.1406, 0.2825], ["Cr", "4e", 0.3206, 0.6649, 0.2013], ["O", "4e", 0.1437, 0.6556, 0.6267], ["O", "4e", 0.1936, 0.509, 0.2486], ["O", "4e", 0.3472, 0.5995, 0.0333], ["O", "4e", 0.3983, 0.2113, 0.1125]], "relaxed_in": "r²SCAN", "starting_structure": "a measured one from the Crystallography Open Database"}, "values": {"band_gap_by_CAM-B3LYP_in_eV": 5.7}, "notes_on_the_results": {"notes": ["Band gap (CAM-B3LYP): 5.70 eV, indirect, from a point near k = (0.45, 0, −0.29) to the zone-boundary point k = (0.5, 0, 0). At their nearest, the two edges' k-points lie 0.30 Å⁻¹ apart. The least direct gap is 5.80 eV, at the zone-boundary point k = (0.5, 0, 0). Spin–orbit coupling, which is left out, may narrow this gap. In our tests on 186 insulators with lead, pooled over methods from PBE and r²SCAN to hybrids and G₀W₀, it took 0.3 eV off the gap in the median, and up to 1.4. r²SCAN's own gap is 2.06 eV, and its least direct gap is 2.14 eV. Here k is in the reciprocal axes of the conventional cell."]}, "run_times": {"this_calculation": ["CAM-B3LYP single point (24 atoms, 36 k-points): 5.8 min on 16 vCPUs (Intel Xeon).", "The DFT code, double-range-separated hybrid single point with band energies (24 atoms, 36 k-points, bands at 6 k-points): 6.0 min on 16 vCPUs (Intel Xeon).", "Together these used 3.2 vCPU-hours."]}}